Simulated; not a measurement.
{"formula": "Fe6Ga2Al", "space_group": "C2/m", "property": "magnetic ground state among collinear orders", "method": {"name": "r²SCAN", "program": "dft", "known_error": "On metals of V to Ni other than oxides and halides in our tests, it told rightly whether a magnet has a net moment or is an antiferromagnet in 82 of 96, made strong magnets' net moments 14% too large on average, and gave moments to 13 of 22 that have no magnetic order. Its competing phases and elements may have used one too. Put on one zero, their energies agreed within 0.13 meV per atom in nine of ten, but about one magnetic run in fifty ended in another state."}, "notes": ["The moments are spins alone, and a site's is that within a sphere whose radius is about 0.4 of its atom's shortest bond.", "A label such as Fe1 counts that element's sites, in the structure's order.", "Moments that are too large can reverse the polarisation's sign, as they do in iron.", "r²SCAN puts the magnetic metals Cr, Fe and Co too low in energy beside many of their compounds, so one that has been made can seem unstable, most of all where that element is among its competing phases.", "In our tests r²SCAN made most magnetic metals' net moments too large, a few by over half. A weak moment can be several times too large, and even a large one may not be real."], "caution": "Some of these results are doubtful; see the notes after them.", "structure": {"cell": {"a": 4.493, "b": 13.126, "c": 4.317, "beta": 117.72}, "sites": [["Fe", "4i", 0.3528, 0, 0.1753], ["Fe", "8j", 0.1578, 0.3318, 0.3321], ["Ga", "4g", 0, 0.1601, 0], ["Al", "2c", 0, 0, 0.5]], "relaxed_in": "r²SCAN", "starting_structure": "a calculated one from the Alexandria database"}, "values": {"magnetic_order": "ferromagnetic", "kind_of_order_is_decided_in_this_method": true, "net_moment_μB_per_formula_unit": 15.15, "magnetisation_T": 1.57, "site_moments_μB": {"Fe1": 2.63, "Fe2": 2.7, "Ga": -0.1, "Al": -0.12}, "spin_polarisation_at_fermi_level_percent": -12, "list_of_orders": [{"order": "parallel spins", "energy_meV_per_magnetic_atom": 0}, {"order": "spins opposed in none of the Fe1–Fe1 pairs at 2.43 Å, all of the Fe2–Fe2 pairs at 2.51 Å and none of the Fe1–Fe2 pairs at 2.52 Å", "energy_meV_per_magnetic_atom": 73}, {"order": "spins opposed in none of the Fe1–Fe1 pairs at 2.43 Å, half of the Fe2–Fe2 pairs at 2.51 Å and half of the Fe1–Fe2 pairs at 2.52 Å", "energy_meV_per_magnetic_atom": 117}, {"order": "spins opposed in all of the Fe1–Fe1 pairs at 2.43 Å, none of the Fe2–Fe2 pairs at 2.51 Å and none of the Fe1–Fe2 pairs at 2.52 Å", "energy_meV_per_magnetic_atom": 162}]}, "ground_state": {"method": "r²SCAN", "program": "dft", "energy_above_hull_meV_per_atom": 35}, "notes_on_the_results": {"notes": ["By their coarse meshes of k-points, the list's energies can be several meV off.", "The polarisation is averaged over about 0.1 eV, and is negative since it favours the minority spin.", "This is the lowest state found from 19 collinear starts. The list's distances and energies, per Fe, are from rougher runs with fewer k-points, on the structure relaxed from parallel spins. With the two compared states relaxed and with the full k-points, the best other state lies 66 meV per Fe higher. The list leaves out further states, from +137 up."]}}